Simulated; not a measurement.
{"formula": "Ra2GdAmO6", "space_group": "Fm-3m", "property": "effective masses", "method": {"name": "r²SCAN without spin–orbit coupling or phonons, as the bare bands' conductivity masses, averaged over each edge's carriers at 300 K", "program": "The DFT code and BoltzTraP2 26.3.1"}, "notes": ["The distance to the next band is the least at one k-point, among the states within 0.1 eV of the edge.", "The masses are averaged over magnetic domains.", "The moments are held in their order, which a real crystal may have lost at 300 K. Another order, even of nearly the same energy, can halve or double a heavy mass.", "Values are capped at 50 mₑ. A heavier mass is only rough, and the interpolation's noise can make it far too light.", "In reality an actinide's 5f bands are much changed by spin–orbit coupling and by correlation, which are left out, so the figures for any edge that is made of them are only a rough guide.", "The remaining notes are on the crystal's structure and ground state.", "Nearly all the compounds of Am and Ra from which the hull is built are copies of like elements' compounds, so a missing competing phase is likelier than usual.", "A partly filled 5f shell has several states in r²SCAN, and a calculation can end in one that is up to 0.1 eV per atom above the lowest, with another gap and another ranking of the magnetic orders. In our tests against measurement, r²SCAN bound trivalent americium too weakly, by about 0.8 eV for each Am atom, and tetravalent by 0.4. So it can make americium divalent where it really isn't.", "r²SCAN puts the filled 5f levels of americium too high and the empty ones too low, so the real gap may be much wider than r²SCAN's, as it was by 1.5 to 2 eV in our tests of three dioxides.", "With spin–orbit coupling a gap in r²SCAN is usually too narrow, so it needn't be nearer the real one than the gap without.", "r²SCAN can choose the wrong magnetic order, or give one to a crystal that really has none."], "caution": "Some of these results are doubtful; see the notes after them.", "values": {"electron_mass_mₑ": "over 50", "electron_density_of_states_mass_mₑ": 29, "effective_density_of_conduction_states_at_300_K_per_cm3": 4e+21, "distance_to_the_next_conduction_band_of_its_spin_eV": 0.0, "hole_mass_mₑ": 5.8, "hole_density_of_states_mass_mₑ": 7.7, "effective_density_of_valence_states_at_300_K_per_cm3": 5.3e+20, "distance_to_the_next_valence_band_of_its_spin_eV": 0.05}, "structure": {"cell": {"a": 8.803}, "sites": [["Ra", "8c", 0.25, 0.25, 0.25], ["Gd", "4a", 0, 0, 0], ["Am", "4b", 0.5, 0.5, 0.5], ["O", "24e", 0.2579, 0, 0]], "relaxed_in": "r²SCAN", "starting_structure": "a guess, made by putting other elements into another crystal's structure, with its cell estimated from like compounds, by learned potentials and a fit to DFT's volumes"}, "ground_state": {"method": "r²SCAN", "program": "dft", "energy_above_hull_meV_per_atom": 0, "magnetic_order": "antiferromagnetic"}, "notes_on_the_results": {"notes": ["Electrons: 56 mₑ in all directions. Their density-of-states mass, with all bands and valleys, is 29.3 mₑ. At the edge's own wavevector, the next band of its spin lies 0.05 eV higher. Among the states within 0.1 eV of the edge, that vertical distance falls to zero.", "The gap of these bands, 1.69 eV, is well under HSE06's, 3.26, so their edges may be other states than the real ones, or have other shapes.", "The magnetic cell is twice as large as the crystal's primitive cell. That folds the bands, so the next band can be the same one, brought from another wavevector.", "The remaining notes are on the crystal's structure and ground state.", "The ground state's moments on americium are the spins alone, without the orbital moments that spin–orbit coupling brings. The real moments on americium, and their order, may be quite different, or they may vanish."], "on_the_method": {"known_error": "We have no test on magnets or on bands as narrow as its electrons' and holes', whose masses depend strongly on the functional, and whose real carriers often hop as small polarons."}}, "run_times": {"this_property": ["r²SCAN single point with band energies, 4 runs (20 atoms, 108 k-points, spin-polarised): from 44 s (bands at 28 k-points) to 5.1 min (bands at 320 k-points) on 16 vCPUs (Intel Xeon), summing to 15 min.", "BoltzTraP2, band interpolation and Boltzmann transport (20 atoms, 14 bands, 147 irreducible k-points): 4 s on 4 vCPUs (AMD EPYC).", "Together these used 3.9 vCPU-hours."]}}